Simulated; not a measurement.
{"material": "amorphous B₁O₀.₉₁N₀.₃₉ on GaN", "family": "amorphous insulators on GaN and silicon carbide", "design": {"channel": "GaN", "host": "B", "guest": null, "share": 0.5, "nitrogen": 0.3}, "what": "one periodic stack of amorphous B₁O₀.₉₁N₀.₃₉ and GaN(0001), with two interfaces", "formula": "Ga120B63H18N147O63", "method": "Quenched from the melt with the learned potential PET-MAD, and partly relaxed in r²SCAN with the channel's inner planes held. The barriers use this stack's line-up, HSE06 edges for the channel, and dielectric-dependent PBE0 edges for the vibrating glass. The channel is two mirrored halves, whose backs are capped with hydrogen and face each other across a gap.", "check_against_measurements": {"summary": "Barriers for holes were compared with 18 photoemission values from three groups, mostly of simple oxides on GaN. A change of insulator within one group's values was 0.63 eV off, against 1.03 eV for predicting no change, but among the metal oxides alone it was hardly better than predicting no change. Barriers for electrons failed the same check (1.6 eV off, no better than no change), and oxynitrides, the interface's own dipole and the other properties are unchecked.", "properties": {"barrier for holes": {"bar": "missed, with an error in a change of 0.63 eV, where 0.5 was allowed and predicting no change gives 1.03", "least_change_taken_as_resolved": "0.65 eV"}}, "failed": {"barrier for electrons": "an error in a change of 1.63 eV, against a bar of 0.50 and 1.60 for predicting no change"}}, "known_limit": "Against 12 measured cases on GaN and SiC, ten of this method's conduction edges were within about 0.8 eV, as often high as low. MgO's was about 3 eV too low, and that of an oxide of Al and Ti 1.5 eV too high. So a change in the barrier for electrons between insulators was no better than predicting none.", "caveats": ["By our own rule, a cell is partly crystallised if its cations' strongest Bragg peak is over half a perfect crystal's. Glassy ones have 0.15 to 0.4 of it, and some lie between.", "The hybrid's gaps of these glasses can miss those of real films by about 2 eV either way. Silica's is 9.9 eV against a measured 8.9 (Afanas'ev and Stesmans, 2000), and MgO's barriers on GaN are 2.3 eV for holes and 0.1 for electrons, against a measured 1.2 and 2.8 (Supardan and colleagues, 2019)."], "quench_ps": 13.8, "partly_crystallised": false, "strongest_bragg_peak_of_the_cations": 0.157, "barriers_ev": {"electrons": 4.283, "holes": 0.672}, "r2scan_gap_at_one_k_point_ev": 1.162, "largest_force_left_ev_angstrom": 0.196, "structure_from_learned_potential": {"lattice_angstrom": [[9.567, 5.524, 0.0], [-9.567, 5.524, 0.0], [0.0, 0.0, 48.581]], "sites_fractional": [["Ga", 0.9964, 0.5046, 0.5745], ["Ga", 0.1682, 0.835, 0.5735], ["Ga", 0.0032, 0.0105, 0.5788], ["Ga", 0.16, 0.3258, 0.5749], ["Ga", 0.3227, 0.6536, 0.579], ["Ga", 0.3367, 0.1644, 0.5768], ["Ga", 0.5051, 0.4909, 0.5772], ["Ga", 0.6658, 0.8263, 0.5786], ["Ga", 0.5013, 0.9944, 0.577], ["Ga", 0.6674, 0.3306, 0.5766], ["Ga", 0.8369, 0.6663, 0.578], ["Ga", 0.8389, 0.1681, 0.5758], ["N", 0.1675, 0.6691, 0.5631], ["N", 0.3374, 0.9973, 0.5636], ["N", 0.1705, 0.1644, 0.5633], ["N", 0.3353, 0.4919, 0.5649], ["N", 0.4959, 0.822, 0.5657], ["N", 0.5004, 0.3257, 0.5628], ["N", 0.6687, 0.6627, 0.565], ["N", 0.8314, 0.9973, 0.5654], ["N", 0.6693, 0.1627, 0.5644], ["N", 0.8289, 0.4996, 0.5629], ["N", 0.0018, 0.8407, 0.5644], ["N", 0.9991, 0.3374, 0.5627], ["Ga", 0.1677, 0.667, 0.5232], ["Ga", 0.3346, 0.0005, 0.5235], ["Ga", 0.1672, 0.1656, 0.5236], ["Ga", 0.3345, 0.4993, 0.5243], ["Ga", 0.4994, 0.8312, 0.5249], ["Ga", 0.4999, 0.3325, 0.5235], ["Ga", 0.667, 0.6659, 0.5245], ["Ga", 0.833, 0.9991, 0.5243], ["Ga", 0.6668, 0.1665, 0.5239], ["Ga", 0.8321, 0.5001, 0.5234], ["Ga", 0.9993, 0.8344, 0.524], ["Ga", 0.9998, 0.3338, 0.5229], ["N", 0.0, 0.5, 0.5109], ["N", 0.1667, 0.8333, 0.5109], ["N", 0.0, 0.0, 0.5109], ["N", 0.1667, 0.3333, 0.5109], ["N", 0.3333, 0.6667, 0.5109], ["N", 0.3333, 0.1667, 0.5109], ["N", 0.5, 0.5, 0.5109], ["N", 0.6667, 0.8333, 0.5109], ["N", 0.5, 0.0, 0.5109], ["N", 0.6667, 0.3333, 0.5109], ["N", 0.8333, 0.6667, 0.5109], ["N", 0.8333, 0.1667, 0.5109], ["Ga", 0.0, 0.5, 0.4706], ["Ga", 0.1667, 0.8333, 0.4706], ["Ga", 0.0, 0.0, 0.4706], ["Ga", 0.1667, 0.3333, 0.4706], ["Ga", 0.3333, 0.6667, 0.4706], ["Ga", 0.3333, 0.1667, 0.4706], ["Ga", 0.5, 0.5, 0.4706], ["Ga", 0.6667, 0.8333, 0.4706], ["Ga", 0.5, 0.0, 0.4706], ["Ga", 0.6667, 0.3333, 0.4706], ["Ga", 0.8333, 0.6667, 0.4706], ["Ga", 0.8333, 0.1667, 0.4706], ["N", 0.1667, 0.6667, 0.4574], ["N", 0.3333, 1.0, 0.4574], ["N", 0.1667, 0.1667, 0.4574], ["N", 0.3333, 0.5, 0.4574], ["N", 0.5, 0.8333, 0.4574], ["N", 0.5, 0.3333, 0.4574], ["N", 0.6667, 0.6667, 0.4574], ["N", 0.8333, 1.0, 0.4574], ["N", 0.6667, 0.1667, 0.4574], ["N", 0.8333, 0.5, 0.4574], ["N", 0.0, 0.8333, 0.4574], ["N", 1.0, 0.3333, 0.4574], ["Ga", 0.1667, 0.6667, 0.4172], ["Ga", 0.3333, 1.0, 0.4172], ["Ga", 0.1667, 0.1667, 0.4172], ["Ga", 0.3333, 0.5, 0.4172], ["Ga", 0.5, 0.8333, 0.4172], ["Ga", 0.5, 0.3333, 0.4172], ["Ga", 0.6667, 0.6667, 0.4172], ["Ga", 0.8333, 1.0, 0.4172], ["Ga", 0.6667, 0.1667, 0.4172], ["Ga", 0.8333, 0.5, 0.4172], ["Ga", 0.0, 0.8333, 0.4172], ["Ga", 1.0, 0.3333, 0.4172], ["N", 0.0, 0.5, 0.404], ["N", 0.1667, 0.8333, 0.404], ["N", 0.0, 0.0, 0.404], ["N", 0.1667, 0.3333, 0.404], ["N", 0.3333, 0.6667, 0.404], ["N", 0.3333, 0.1667, 0.404], ["N", 0.5, 0.5, 0.404], ["N", 0.6667, 0.8333, 0.404], ["N", 0.5, 0.0, 0.404], ["N", 0.6667, 0.3333, 0.404], ["N", 0.8333, 0.6667, 0.404], ["N", 0.8333, 0.1667, 0.404], ["Ga", 0.0, 0.5, 0.3637], ["Ga", 0.1667, 0.8333, 0.3637], ["Ga", 0.0, 0.0, 0.3637], ["Ga", 0.1667, 0.3333, 0.3637], ["Ga", 0.3333, 0.6667, 0.3637], ["Ga", 0.3333, 0.1667, 0.3637], ["Ga", 0.5, 0.5, 0.3637], ["Ga", 0.6667, 0.8333, 0.3637], ["Ga", 0.5, 0.0, 0.3637], ["Ga", 0.6667, 0.3333, 0.3637], ["Ga", 0.8333, 0.6667, 0.3637], ["Ga", 0.8333, 0.1667, 0.3637], ["N", 0.1667, 0.6667, 0.3505], ["N", 0.3333, 1.0, 0.3505], ["N", 0.1667, 0.1667, 0.3505], ["N", 0.3333, 0.5, 0.3505], ["N", 0.5, 0.8333, 0.3505], ["N", 0.5, 0.3333, 0.3505], ["N", 0.6667, 0.6667, 0.3505], ["N", 0.8333, 1.0, 0.3505], ["N", 0.6667, 0.1667, 0.3505], ["N", 0.8333, 0.5, 0.3505], ["N", 0.0, 0.8333, 0.3505], ["N", 1.0, 0.3333, 0.3505], ["H", 0.3333, 1.0, 0.3295], ["H", 0.1667, 0.1667, 0.3295], ["H", 0.3333, 0.5, 0.3295], ["H", 0.5, 0.8333, 0.3295], ["H", 0.6667, 0.6667, 0.3295], ["H", 0.6667, 0.1667, 0.3295], ["H", 0.8333, 0.5, 0.3295], ["H", 0.0, 0.8333, 0.3295], ["H", 1.0, 0.3333, 0.3295], ["Ga", 0.9983, 0.4961, 0.0085], ["Ga", 0.1613, 0.8323, 0.9993], ["Ga", 0.9992, 0.001, 0.9998], ["Ga", 0.1621, 0.3327, 0.001], ["Ga", 0.3376, 0.6659, 0.002], ["Ga", 0.3233, 0.1599, 0.0024], ["Ga", 0.4987, 0.501, 0.001], ["Ga", 0.6661, 0.8319, 0.0013], ["Ga", 0.4951, 0.0015, 0.9955], ["Ga", 0.6565, 0.3323, 0.9986], ["Ga", 0.8302, 0.6593, 0.0017], ["Ga", 0.8319, 0.1684, 0.9997], ["N", 0.1673, 0.6662, 0.0117], ["N", 0.3272, 0.9936, 0.0127], ["N", 0.1612, 0.1668, 0.0141], ["N", 0.3289, 0.4973, 0.014], ["N", 0.499, 0.8323, 0.0145], ["N", 0.4902, 0.3277, 0.0137], ["N", 0.6677, 0.6649, 0.0137], ["N", 0.8326, 0.0008, 0.0123], ["N", 0.6633, 0.1671, 0.0112], ["N", 0.8311, 0.4947, 0.0146], ["N", 0.9953, 0.8314, 0.013], ["N", 0.9971, 0.3304, 0.0156], ["Ga", 0.1691, 0.6689, 0.0542], ["Ga", 0.334, 0.999, 0.0531], ["Ga", 0.1661, 0.1667, 0.054], ["Ga", 0.3329, 0.4995, 0.0539], ["Ga", 0.5005, 0.8343, 0.0537], ["Ga", 0.499, 0.3325, 0.0536], ["Ga", 0.6666, 0.6667, 0.0539], ["Ga", 0.8334, 0.0001, 0.0531], ["Ga", 0.6655, 0.1662, 0.0522], ["Ga", 0.8308, 0.4988, 0.0548], ["Ga", 0.9997, 0.8337, 0.0534], ["Ga", 0.9996, 0.3308, 0.0552], ["N", 0.0, 0.5, 0.0666], ["N", 0.1667, 0.8333, 0.0666], ["N", 0.0, 0.0, 0.0666], ["N", 0.1667, 0.3333, 0.0666], ["N", 0.3333, 0.6667, 0.0666], ["N", 0.3333, 0.1667, 0.0666], ["N", 0.5, 0.5, 0.0666], ["N", 0.6667, 0.8333, 0.0666], ["N", 0.5, 0.0, 0.0666], ["N", 0.6667, 0.3333, 0.0666], ["N", 0.8333, 0.6667, 0.0666], ["N", 0.8333, 0.1667, 0.0666], ["Ga", 0.0, 0.5, 0.1069], ["Ga", 0.1667, 0.8333, 0.1069], ["Ga", 0.0, 0.0, 0.1069], ["Ga", 0.1667, 0.3333, 0.1069], ["Ga", 0.3333, 0.6667, 0.1069], ["Ga", 0.3333, 0.1667, 0.1069], ["Ga", 0.5, 0.5, 0.1069], ["Ga", 0.6667, 0.8333, 0.1069], ["Ga", 0.5, 0.0, 0.1069], ["Ga", 0.6667, 0.3333, 0.1069], ["Ga", 0.8333, 0.6667, 0.1069], ["Ga", 0.8333, 0.1667, 0.1069], ["N", 0.1667, 0.6667, 0.1201], ["N", 0.3333, 1.0, 0.1201], ["N", 0.1667, 0.1667, 0.1201], ["N", 0.3333, 0.5, 0.1201], ["N", 0.5, 0.8333, 0.1201], ["N", 0.5, 0.3333, 0.1201], ["N", 0.6667, 0.6667, 0.1201], ["N", 0.8333, 1.0, 0.1201], ["N", 0.6667, 0.1667, 0.1201], ["N", 0.8333, 0.5, 0.1201], ["N", 0.0, 0.8333, 0.1201], ["N", 1.0, 0.3333, 0.1201], ["Ga", 0.1667, 0.6667, 0.1604], ["Ga", 0.3333, 1.0, 0.1604], ["Ga", 0.1667, 0.1667, 0.1604], ["Ga", 0.3333, 0.5, 0.1604], ["Ga", 0.5, 0.8333, 0.1604], ["Ga", 0.5, 0.3333, 0.1604], ["Ga", 0.6667, 0.6667, 0.1604], ["Ga", 0.8333, 1.0, 0.1604], ["Ga", 0.6667, 0.1667, 0.1604], ["Ga", 0.8333, 0.5, 0.1604], ["Ga", 0.0, 0.8333, 0.1604], ["Ga", 1.0, 0.3333, 0.1604], ["N", 0.0, 0.5, 0.1736], ["N", 0.1667, 0.8333, 0.1736], ["N", 0.0, 0.0, 0.1736], ["N", 0.1667, 0.3333, 0.1736], ["N", 0.3333, 0.6667, 0.1736], ["N", 0.3333, 0.1667, 0.1736], ["N", 0.5, 0.5, 0.1736], ["N", 0.6667, 0.8333, 0.1736], ["N", 0.5, 0.0, 0.1736], ["N", 0.6667, 0.3333, 0.1736], ["N", 0.8333, 0.6667, 0.1736], ["N", 0.8333, 0.1667, 0.1736], ["Ga", 0.0, 0.5, 0.2138], ["Ga", 0.1667, 0.8333, 0.2138], ["Ga", 0.0, 0.0, 0.2138], ["Ga", 0.1667, 0.3333, 0.2138], ["Ga", 0.3333, 0.6667, 0.2138], ["Ga", 0.3333, 0.1667, 0.2138], ["Ga", 0.5, 0.5, 0.2138], ["Ga", 0.6667, 0.8333, 0.2138], ["Ga", 0.5, 0.0, 0.2138], ["Ga", 0.6667, 0.3333, 0.2138], ["Ga", 0.8333, 0.6667, 0.2138], ["Ga", 0.8333, 0.1667, 0.2138], ["N", 0.1667, 0.6667, 0.227], ["N", 0.3333, 1.0, 0.227], ["N", 0.1667, 0.1667, 0.227], ["N", 0.3333, 0.5, 0.227], ["N", 0.5, 0.8333, 0.227], ["N", 0.5, 0.3333, 0.227], ["N", 0.6667, 0.6667, 0.227], ["N", 0.8333, 1.0, 0.227], ["N", 0.6667, 0.1667, 0.227], ["N", 0.8333, 0.5, 0.227], ["N", 0.0, 0.8333, 0.227], ["N", 1.0, 0.3333, 0.227], ["H", 0.3333, 1.0, 0.248], ["H", 0.1667, 0.1667, 0.248], ["H", 0.3333, 0.5, 0.248], ["H", 0.5, 0.8333, 0.248], ["H", 0.6667, 0.6667, 0.248], ["H", 0.6667, 0.1667, 0.248], ["H", 0.8333, 0.5, 0.248], ["H", 0.0, 0.8333, 0.248], ["H", 1.0, 0.3333, 0.248], ["O", 0.3558, 0.5119, 0.9219], ["B", 0.9945, 0.4751, 0.7555], ["B", 0.9982, 0.5706, 0.8649], ["N", 0.5429, 0.7773, 0.6929], ["O", 0.0303, 0.0194, 0.9623], ["N", 0.7141, 0.1773, 0.7035], ["B", 0.7049, 0.9009, 0.7643], ["B", 0.1833, 0.3335, 0.8102], ["O", 0.2506, 0.1008, 0.8336], ["O", 0.5709, 0.2754, 0.7156], ["B", 0.3773, 0.171, 0.6417], ["N", 0.9838, 0.493, 0.8401], ["O", 0.2019, 0.525, 0.8851], ["B", 0.3488, 0.5659, 0.6301], ["B", 0.344, 0.5561, 0.7404], ["B", 0.1702, 0.0612, 0.8931], ["B", 0.5902, 0.6254, 0.7633], ["B", 0.3496, 0.9391, 0.7237], ["B", 0.0799, 0.7834, 0.895], ["O", 0.5868, 0.9026, 0.7725], ["O", 0.8172, 0.466, 0.9296], ["N", 0.4858, 0.1224, 0.9599], ["O", 0.5943, 0.9452, 0.6548], ["O", 0.4859, 0.2929, 0.6501], ["B", 0.115, 0.5229, 0.8263], ["B", 0.7281, 0.267, 0.6308], ["O", 0.7288, 0.3327, 0.8439], ["B", 0.1706, 0.301, 0.7585], ["B", 0.5153, 0.7981, 0.9595], ["O", 0.0237, 0.1906, 0.6034], ["O", 0.385, 0.6585, 0.9605], ["O", 0.7929, 0.3187, 0.6552], ["O", 0.2169, 0.2966, 0.8349], ["O", 0.8965, 0.6455, 0.9634], ["B", 0.8062, 0.5713, 0.7064], ["O", 0.5012, 0.0118, 0.916], ["B", 0.0029, 0.2781, 0.9518], ["B", 0.956, 0.0517, 0.7545], ["O", 0.087, 0.5708, 0.7375], ["B", 0.2221, 0.1901, 0.8478], ["O", 0.819, 0.6067, 0.7337], ["B", 0.3205, 0.4325, 0.6767], ["B", 0.347, 0.0585, 0.8343], ["N", 0.1495, 0.9278, 0.8847], ["B", 0.8186, 0.1436, 0.6941], ["B", 0.6168, 0.7294, 0.6327], ["O", 0.225, 0.815, 0.7273], ["N", 0.2393, 0.5551, 0.6131], ["B", 0.1697, 0.8586, 0.8604], ["O", 0.3556, 0.0647, 0.729], ["O", 0.9682, 0.935, 0.7586], ["O", 0.3188, 0.4745, 0.6508], ["B", 0.0366, 0.2253, 0.6307], ["O", 0.1575, 0.8629, 0.6191], ["O", 0.1393, 0.8209, 0.9612], ["B", 0.9708, 0.9853, 0.6465], ["B", 0.5344, 0.367, 0.7685], ["N", 0.3154, 0.1287, 0.6145], ["B", 0.2707, 0.7847, 0.8305], ["B", 0.6371, 0.9122, 0.6782], ["B", 0.9416, 0.5814, 0.627], ["O", 0.9243, 0.5678, 0.6554], ["B", 0.9152, 0.5549, 0.9111], ["O", 0.8224, 0.0295, 0.7584], ["O", 0.1966, 0.1704, 0.8756], ["B", 0.7896, 0.746, 0.6701], ["B", 0.5324, 0.1019, 0.8963], ["N", 0.6648, 0.4477, 0.9679], ["N", 0.4912, 0.1614, 0.8277], ["O", 0.468, 0.6087, 0.7542], ["O", 0.0571, 0.3537, 0.6383], ["O", 0.9861, 0.8008, 0.8265], ["O", 0.2388, 0.4207, 0.7426], ["N", 0.7121, 0.7724, 0.7643], ["N", 0.6476, 0.6942, 0.6598], ["O", 0.2823, 0.1484, 0.9622], ["B", 0.5937, 0.2285, 0.8493], ["O", 0.0075, 0.289, 0.9228], ["B", 0.607, 0.0671, 0.7214], ["O", 0.9607, 0.2302, 0.6927], ["O", 0.2101, 0.2928, 0.7854], ["N", 0.0859, 0.7162, 0.87], ["O", 0.3008, 0.0392, 0.6556], ["N", 0.9939, 0.5062, 0.6129], ["B", 0.8519, 0.372, 0.8314], ["O", 0.8092, 0.6729, 0.6902], ["O", 0.9974, 0.9447, 0.6198], ["O", 0.4799, 0.6714, 0.6233], ["B", 0.0125, 0.8228, 0.6191], ["N", 0.7939, 0.4416, 0.6959], ["O", 0.7639, 0.0007, 0.6902], ["O", 0.53, 0.456, 0.6137], ["N", 0.2331, 0.6587, 0.8244], ["O", 0.6012, 0.5109, 0.771], ["O", 0.8748, 0.2102, 0.9634], ["O", 0.8527, 0.3034, 0.8072], ["B", 0.4506, 0.7895, 0.7122], ["O", 0.4408, 0.5207, 0.6917], ["B", 0.2126, 0.6839, 0.7302], ["O", 0.1309, 0.344, 0.9641], ["O", 0.904, 0.8755, 0.6639], ["B", 0.5362, 0.4164, 0.9528], ["B", 0.9466, 0.7487, 0.8038], ["B", 0.2537, 0.9989, 0.6285], ["B", 0.9784, 0.3488, 0.7947], ["B", 0.8407, 0.4448, 0.6682], ["O", 0.8075, 0.1488, 0.89], ["O", 0.5797, 0.2988, 0.7856], ["B", 0.7895, 0.5147, 0.9527], ["N", 0.0084, 0.7016, 0.9188], ["B", 0.3985, 0.546, 0.9489], ["N", 0.4695, 0.4897, 0.9625], ["N", 0.4741, 0.9328, 0.716], ["O", 0.4735, 0.309, 0.934], ["B", 0.9028, 0.218, 0.9059], ["O", 0.9126, 0.4972, 0.8867], ["B", 0.6964, 0.2987, 0.7053], ["O", 0.8918, 0.4949, 0.7664], ["N", 0.5477, 0.1803, 0.8761], ["N", 0.9092, 0.6845, 0.615], ["B", 0.8676, 0.5984, 0.7588], ["B", 0.5256, 0.1737, 0.7991], ["B", 0.5629, 0.3673, 0.626], ["O", 0.636, 0.7995, 0.9636], ["B", 0.4179, 0.1894, 0.9497], ["N", 0.1043, 0.4042, 0.8109], ["B", 0.4962, 0.0178, 0.9447], ["N", 0.3322, 0.6681, 0.7254], ["N", 0.6605, 0.3271, 0.6156], ["O", 0.4914, 0.9673, 0.6146], ["N", 0.895, 0.7091, 0.7776], ["B", 0.1498, 0.0796, 0.9481], ["O", 0.4318, 0.2877, 0.7496], ["O", 0.7288, 0.1421, 0.6232], ["B", 0.0648, 0.2252, 0.6781], ["O", 0.0672, 0.1767, 0.7471], ["B", 0.5711, 0.0174, 0.7698], ["O", 0.6305, 0.1069, 0.7482], ["B", 0.0971, 0.4728, 0.6222], ["B", 0.0235, 0.7338, 0.9478], ["B", 0.5381, 0.6546, 0.6819], ["O", 0.713, 0.8253, 0.6155], ["B", 0.4522, 0.2045, 0.7311], ["O", 0.2032, 0.3126, 0.6859], ["B", 0.6041, 0.0161, 0.6307], ["B", 0.8567, 0.8077, 0.7653], ["N", 0.4934, 0.9124, 0.9612], ["N", 0.2842, 0.9088, 0.8407], ["B", 0.2725, 0.516, 0.9034], ["N", 0.0264, 0.1318, 0.6528], ["O", 0.4963, 0.0456, 0.788], ["O", 0.9951, 0.3601, 0.7661], ["O", 0.1579, 0.0844, 0.9204]]}, "structure_after_r2scan": {"lattice_angstrom": [[9.567, 5.524, 0.0], [-9.567, 5.524, 0.0], [0.0, 0.0, 48.581]], "sites_fractional": [["Ga", 0.9976, 0.5067, 0.575], ["Ga", 0.169, 0.8379, 0.5747], ["Ga", 0.9988, 0.0128, 0.5795], ["Ga", 0.1681, 0.344, 0.577], ["Ga", 0.3249, 0.6503, 0.5786], ["Ga", 0.3344, 0.1671, 0.577], ["Ga", 0.5085, 0.4927, 0.5764], ["Ga", 0.6626, 0.8266, 0.5777], ["Ga", 0.4987, 0.9947, 0.5771], ["Ga", 0.6671, 0.3294, 0.5774], ["Ga", 0.8373, 0.6672, 0.5782], ["Ga", 0.8437, 0.1673, 0.5765], ["N", 0.17, 0.6721, 0.5639], ["N", 0.3357, 0.0004, 0.5635], ["N", 0.1671, 0.1725, 0.5651], ["N", 0.3447, 0.4979, 0.563], ["N", 0.4938, 0.8234, 0.5652], ["N", 0.5012, 0.3254, 0.5627], ["N", 0.671, 0.6649, 0.5646], ["N", 0.8283, 0.994, 0.5642], ["N", 0.6712, 0.1624, 0.5652], ["N", 0.8291, 0.5001, 0.5632], ["N", 0.0029, 0.8431, 0.5648], ["N", 0.0011, 0.3402, 0.5628], ["Ga", 0.1681, 0.6677, 0.5237], ["Ga", 0.3341, 0.0005, 0.5237], ["Ga", 0.1664, 0.1673, 0.5246], ["Ga", 0.3352, 0.4999, 0.5237], ["Ga", 0.4989, 0.8313, 0.5248], ["Ga", 0.5, 0.3324, 0.5236], ["Ga", 0.6674, 0.6663, 0.5244], ["Ga", 0.8327, 0.9986, 0.5241], ["Ga", 0.6674, 0.1665, 0.5245], ["Ga", 0.8321, 0.5001, 0.5237], ["Ga", 0.9996, 0.835, 0.5244], ["Ga", 0.0002, 0.334, 0.5234], ["N", 0.0, 0.5, 0.5109], ["N", 0.1667, 0.8333, 0.5109], ["N", 0.0, 0.0, 0.5109], ["N", 0.1667, 0.3333, 0.5109], ["N", 0.3333, 0.6667, 0.5109], ["N", 0.3333, 0.1667, 0.5109], ["N", 0.5, 0.5, 0.5109], ["N", 0.6667, 0.8333, 0.5109], ["N", 0.5, 0.0, 0.5109], ["N", 0.6667, 0.3333, 0.5109], ["N", 0.8333, 0.6667, 0.5109], ["N", 0.8333, 0.1667, 0.5109], ["Ga", 0.0, 0.5, 0.4706], ["Ga", 0.1667, 0.8333, 0.4706], ["Ga", 0.0, 0.0, 0.4706], ["Ga", 0.1667, 0.3333, 0.4706], ["Ga", 0.3333, 0.6667, 0.4706], ["Ga", 0.3333, 0.1667, 0.4706], ["Ga", 0.5, 0.5, 0.4706], ["Ga", 0.6667, 0.8333, 0.4706], ["Ga", 0.5, 0.0, 0.4706], ["Ga", 0.6667, 0.3333, 0.4706], ["Ga", 0.8333, 0.6667, 0.4706], ["Ga", 0.8333, 0.1667, 0.4706], ["N", 0.1667, 0.6667, 0.4574], ["N", 0.3333, 1.0, 0.4574], ["N", 0.1667, 0.1667, 0.4574], ["N", 0.3333, 0.5, 0.4574], ["N", 0.5, 0.8333, 0.4574], ["N", 0.5, 0.3333, 0.4574], ["N", 0.6667, 0.6667, 0.4574], ["N", 0.8333, 1.0, 0.4574], ["N", 0.6667, 0.1667, 0.4574], ["N", 0.8333, 0.5, 0.4574], ["N", 0.0, 0.8333, 0.4574], ["N", 1.0, 0.3333, 0.4574], ["Ga", 0.1667, 0.6667, 0.4172], ["Ga", 0.3333, 1.0, 0.4172], ["Ga", 0.1667, 0.1667, 0.4172], ["Ga", 0.3333, 0.5, 0.4172], ["Ga", 0.5, 0.8333, 0.4172], ["Ga", 0.5, 0.3333, 0.4172], ["Ga", 0.6667, 0.6667, 0.4172], ["Ga", 0.8333, 1.0, 0.4172], ["Ga", 0.6667, 0.1667, 0.4172], ["Ga", 0.8333, 0.5, 0.4172], ["Ga", 0.0, 0.8333, 0.4172], ["Ga", 1.0, 0.3333, 0.4172], ["N", 0.0, 0.5, 0.404], ["N", 0.1667, 0.8333, 0.404], ["N", 0.0, 0.0, 0.404], ["N", 0.1667, 0.3333, 0.404], ["N", 0.3333, 0.6667, 0.404], ["N", 0.3333, 0.1667, 0.404], ["N", 0.5, 0.5, 0.404], ["N", 0.6667, 0.8333, 0.404], ["N", 0.5, 0.0, 0.404], ["N", 0.6667, 0.3333, 0.404], ["N", 0.8333, 0.6667, 0.404], ["N", 0.8333, 0.1667, 0.404], ["Ga", 0.0, 0.5, 0.3637], ["Ga", 0.1667, 0.8333, 0.3637], ["Ga", 0.0, 0.0, 0.3637], ["Ga", 0.1667, 0.3333, 0.3637], ["Ga", 0.3333, 0.6667, 0.3637], ["Ga", 0.3333, 0.1667, 0.3637], ["Ga", 0.5, 0.5, 0.3637], ["Ga", 0.6667, 0.8333, 0.3637], ["Ga", 0.5, 0.0, 0.3637], ["Ga", 0.6667, 0.3333, 0.3637], ["Ga", 0.8333, 0.6667, 0.3637], ["Ga", 0.8333, 0.1667, 0.3637], ["N", 0.1667, 0.6667, 0.3505], ["N", 0.3333, 1.0, 0.3505], ["N", 0.1667, 0.1667, 0.3505], ["N", 0.3333, 0.5, 0.3505], ["N", 0.5, 0.8333, 0.3505], ["N", 0.5, 0.3333, 0.3505], ["N", 0.6667, 0.6667, 0.3505], ["N", 0.8333, 1.0, 0.3505], ["N", 0.6667, 0.1667, 0.3505], ["N", 0.8333, 0.5, 0.3505], ["N", 0.0, 0.8333, 0.3505], ["N", 1.0, 0.3333, 0.3505], ["H", 0.3333, 1.0, 0.3295], ["H", 0.1667, 0.1667, 0.3295], ["H", 0.3333, 0.5, 0.3295], ["H", 0.5, 0.8333, 0.3295], ["H", 0.6667, 0.6667, 0.3295], ["H", 0.6667, 0.1667, 0.3295], ["H", 0.8333, 0.5, 0.3295], ["H", 0.0, 0.8333, 0.3295], ["H", 1.0, 0.3333, 0.3295], ["Ga", 0.997, 0.4971, 0.0072], ["Ga", 0.162, 0.8347, 0.9995], ["Ga", 0.0016, 0.0021, 0.0], ["Ga", 0.1622, 0.3339, 0.0008], ["Ga", 0.3373, 0.6692, 0.002], ["Ga", 0.3277, 0.1625, 0.0023], ["Ga", 0.4991, 0.5077, 0.001], ["Ga", 0.6686, 0.8359, 0.0011], ["Ga", 0.4976, 0.0006, 0.0], ["Ga", 0.6477, 0.3246, 0.9934], ["Ga", 0.826, 0.6548, 0.0002], ["Ga", 0.8332, 0.1707, 0.9999], ["N", 0.1669, 0.6679, 0.012], ["N", 0.3282, 0.9961, 0.0136], ["N", 0.1648, 0.1692, 0.0142], ["N", 0.3283, 0.5002, 0.014], ["N", 0.5001, 0.833, 0.0152], ["N", 0.4933, 0.3343, 0.0127], ["N", 0.6692, 0.6702, 0.0138], ["N", 0.8353, 0.0036, 0.0125], ["N", 0.6662, 0.1693, 0.0123], ["N", 0.8279, 0.4914, 0.0133], ["N", 0.9935, 0.8301, 0.0129], ["N", 0.9988, 0.3332, 0.0156], ["Ga", 0.1684, 0.6686, 0.0539], ["Ga", 0.3333, 0.9995, 0.0536], ["Ga", 0.1665, 0.1671, 0.0538], ["Ga", 0.3327, 0.4995, 0.0538], ["Ga", 0.5008, 0.8341, 0.0542], ["Ga", 0.5004, 0.3336, 0.0527], ["Ga", 0.6673, 0.6676, 0.0537], ["Ga", 0.8338, 0.0007, 0.053], ["Ga", 0.667, 0.1682, 0.0523], ["Ga", 0.8299, 0.4979, 0.0536], ["Ga", 0.9988, 0.8332, 0.053], ["Ga", 0.9997, 0.3316, 0.0549], ["N", 0.0, 0.5, 0.0666], ["N", 0.1667, 0.8333, 0.0666], ["N", 0.0, 0.0, 0.0666], ["N", 0.1667, 0.3333, 0.0666], ["N", 0.3333, 0.6667, 0.0666], ["N", 0.3333, 0.1667, 0.0666], ["N", 0.5, 0.5, 0.0666], ["N", 0.6667, 0.8333, 0.0666], ["N", 0.5, 0.0, 0.0666], ["N", 0.6667, 0.3333, 0.0666], ["N", 0.8333, 0.6667, 0.0666], ["N", 0.8333, 0.1667, 0.0666], ["Ga", 0.0, 0.5, 0.1069], ["Ga", 0.1667, 0.8333, 0.1069], ["Ga", 0.0, 0.0, 0.1069], ["Ga", 0.1667, 0.3333, 0.1069], ["Ga", 0.3333, 0.6667, 0.1069], ["Ga", 0.3333, 0.1667, 0.1069], ["Ga", 0.5, 0.5, 0.1069], ["Ga", 0.6667, 0.8333, 0.1069], ["Ga", 0.5, 0.0, 0.1069], ["Ga", 0.6667, 0.3333, 0.1069], ["Ga", 0.8333, 0.6667, 0.1069], ["Ga", 0.8333, 0.1667, 0.1069], ["N", 0.1667, 0.6667, 0.1201], ["N", 0.3333, 1.0, 0.1201], ["N", 0.1667, 0.1667, 0.1201], ["N", 0.3333, 0.5, 0.1201], ["N", 0.5, 0.8333, 0.1201], ["N", 0.5, 0.3333, 0.1201], ["N", 0.6667, 0.6667, 0.1201], ["N", 0.8333, 1.0, 0.1201], ["N", 0.6667, 0.1667, 0.1201], ["N", 0.8333, 0.5, 0.1201], ["N", 0.0, 0.8333, 0.1201], ["N", 1.0, 0.3333, 0.1201], ["Ga", 0.1667, 0.6667, 0.1604], ["Ga", 0.3333, 1.0, 0.1604], ["Ga", 0.1667, 0.1667, 0.1604], ["Ga", 0.3333, 0.5, 0.1604], ["Ga", 0.5, 0.8333, 0.1604], ["Ga", 0.5, 0.3333, 0.1604], ["Ga", 0.6667, 0.6667, 0.1604], ["Ga", 0.8333, 1.0, 0.1604], ["Ga", 0.6667, 0.1667, 0.1604], ["Ga", 0.8333, 0.5, 0.1604], ["Ga", 0.0, 0.8333, 0.1604], ["Ga", 1.0, 0.3333, 0.1604], ["N", 0.0, 0.5, 0.1736], ["N", 0.1667, 0.8333, 0.1736], ["N", 0.0, 0.0, 0.1736], ["N", 0.1667, 0.3333, 0.1736], ["N", 0.3333, 0.6667, 0.1736], ["N", 0.3333, 0.1667, 0.1736], ["N", 0.5, 0.5, 0.1736], ["N", 0.6667, 0.8333, 0.1736], ["N", 0.5, 0.0, 0.1736], ["N", 0.6667, 0.3333, 0.1736], ["N", 0.8333, 0.6667, 0.1736], ["N", 0.8333, 0.1667, 0.1736], ["Ga", 0.0, 0.5, 0.2138], ["Ga", 0.1667, 0.8333, 0.2138], ["Ga", 0.0, 0.0, 0.2138], ["Ga", 0.1667, 0.3333, 0.2138], ["Ga", 0.3333, 0.6667, 0.2138], ["Ga", 0.3333, 0.1667, 0.2138], ["Ga", 0.5, 0.5, 0.2138], ["Ga", 0.6667, 0.8333, 0.2138], ["Ga", 0.5, 0.0, 0.2138], ["Ga", 0.6667, 0.3333, 0.2138], ["Ga", 0.8333, 0.6667, 0.2138], ["Ga", 0.8333, 0.1667, 0.2138], ["N", 0.1667, 0.6667, 0.227], ["N", 0.3333, 1.0, 0.227], ["N", 0.1667, 0.1667, 0.227], ["N", 0.3333, 0.5, 0.227], ["N", 0.5, 0.8333, 0.227], ["N", 0.5, 0.3333, 0.227], ["N", 0.6667, 0.6667, 0.227], ["N", 0.8333, 1.0, 0.227], ["N", 0.6667, 0.1667, 0.227], ["N", 0.8333, 0.5, 0.227], ["N", 0.0, 0.8333, 0.227], ["N", 1.0, 0.3333, 0.227], ["H", 0.3333, 1.0, 0.248], ["H", 0.1667, 0.1667, 0.248], ["H", 0.3333, 0.5, 0.248], ["H", 0.5, 0.8333, 0.248], ["H", 0.6667, 0.6667, 0.248], ["H", 0.6667, 0.1667, 0.248], ["H", 0.8333, 0.5, 0.248], ["H", 0.0, 0.8333, 0.248], ["H", 1.0, 0.3333, 0.248], ["O", 0.3678, 0.5549, 0.9219], ["B", 0.0028, 0.477, 0.7566], ["B", 0.0299, 0.6505, 0.8653], ["N", 0.5308, 0.7872, 0.6961], ["O", 0.0369, 0.031, 0.9631], ["N", 0.7086, 0.1835, 0.7071], ["B", 0.7541, 0.92, 0.7708], ["B", 0.2292, 0.3961, 0.8156], ["O", 0.3164, 0.1799, 0.8397], ["O", 0.5692, 0.2797, 0.723], ["B", 0.3685, 0.1751, 0.6418], ["N", 0.0345, 0.5605, 0.8446], ["O", 0.1728, 0.578, 0.9], ["B", 0.3256, 0.5246, 0.6268], ["B", 0.3789, 0.5758, 0.7454], ["B", 0.21, 0.1293, 0.8966], ["B", 0.6298, 0.6448, 0.7663], ["B", 0.371, 0.9556, 0.7374], ["B", 0.1116, 0.855, 0.897], ["O", 0.6391, 0.9251, 0.7795], ["O", 0.7908, 0.5508, 0.9221], ["N", 0.5204, 0.1794, 0.9645], ["O", 0.5472, 0.9292, 0.6562], ["O", 0.4792, 0.2958, 0.6499], ["B", 0.1677, 0.5898, 0.832], ["B", 0.7085, 0.2556, 0.6325], ["O", 0.7827, 0.3887, 0.8502], ["B", 0.2057, 0.3235, 0.7652], ["B", 0.5209, 0.8324, 0.9604], ["O", 0.9777, 0.1672, 0.6047], ["O", 0.3907, 0.689, 0.9621], ["O", 0.7798, 0.3103, 0.656], ["O", 0.2746, 0.3739, 0.8406], ["O", 0.9147, 0.665, 0.9628], ["B", 0.7648, 0.5573, 0.7047], ["O", 0.5449, 0.0755, 0.9207], ["B", 0.002, 0.2801, 0.9516], ["B", 0.003, 0.0684, 0.7599], ["O", 0.109, 0.5908, 0.7448], ["B", 0.2822, 0.2671, 0.8529], ["O", 0.7708, 0.5856, 0.7322], ["B", 0.2977, 0.422, 0.6748], ["B", 0.4051, 0.1275, 0.8394], ["N", 0.2056, 0.0022, 0.8893], ["B", 0.8036, 0.1469, 0.6942], ["B", 0.5823, 0.7234, 0.6321], ["O", 0.2484, 0.8328, 0.7418], ["N", 0.2116, 0.4966, 0.608], ["B", 0.2287, 0.9323, 0.8655], ["O", 0.3781, 0.0792, 0.7451], ["O", 0.0088, 0.9466, 0.7581], ["O", 0.3051, 0.4323, 0.6468], ["B", 0.0039, 0.2072, 0.6318], ["O", 0.1503, 0.8662, 0.619], ["O", 0.155, 0.8415, 0.9618], ["B", 0.9466, 0.9743, 0.6472], ["B", 0.5737, 0.3949, 0.7768], ["N", 0.3091, 0.1315, 0.6144], ["B", 0.3272, 0.8506, 0.8368], ["B", 0.6115, 0.9137, 0.6789], ["B", 0.9333, 0.5778, 0.6278], ["O", 0.9092, 0.56, 0.6558], ["B", 0.9065, 0.6393, 0.9066], ["O", 0.8745, 0.0498, 0.7673], ["O", 0.247, 0.2439, 0.8804], ["B", 0.7515, 0.7385, 0.6695], ["B", 0.5767, 0.1683, 0.9012], ["N", 0.6758, 0.4831, 0.9668], ["N", 0.5498, 0.222, 0.833], ["O", 0.5174, 0.6233, 0.7515], ["O", 0.0286, 0.3378, 0.6392], ["O", 0.0744, 0.8027, 0.8122], ["O", 0.2748, 0.4415, 0.7491], ["N", 0.7551, 0.7904, 0.7669], ["N", 0.6108, 0.6966, 0.6595], ["O", 0.2898, 0.1514, 0.9623], ["B", 0.6462, 0.2913, 0.8551], ["O", 0.0064, 0.2888, 0.9229], ["B", 0.6212, 0.08, 0.7281], ["O", 0.9471, 0.2273, 0.6936], ["O", 0.2312, 0.3237, 0.7929], ["N", 0.1262, 0.792, 0.8724], ["O", 0.2876, 0.0446, 0.6559], ["N", 0.996, 0.5118, 0.6136], ["B", 0.9046, 0.4355, 0.8372], ["O", 0.7635, 0.6549, 0.6881], ["O", 0.9828, 0.9383, 0.6206], ["O", 0.4435, 0.6516, 0.6215], ["B", 0.0037, 0.8208, 0.6198], ["N", 0.7649, 0.4341, 0.6948], ["O", 0.7446, 0.0095, 0.6863], ["O", 0.5288, 0.4598, 0.6131], ["N", 0.2912, 0.7219, 0.8338], ["O", 0.632, 0.537, 0.7805], ["O", 0.8737, 0.217, 0.9636], ["O", 0.9043, 0.3664, 0.8132], ["B", 0.4621, 0.8069, 0.7195], ["O", 0.399, 0.5307, 0.69], ["B", 0.2378, 0.7025, 0.7411], ["O", 0.1301, 0.3448, 0.9641], ["O", 0.8713, 0.8629, 0.6634], ["B", 0.5448, 0.4499, 0.9523], ["B", 0.0125, 0.7481, 0.791], ["B", 0.2437, 0.0025, 0.6289], ["B", 0.0264, 0.4042, 0.8001], ["B", 0.8211, 0.4369, 0.6684], ["O", 0.8239, 0.1539, 0.8867], ["O", 0.6379, 0.3283, 0.7884], ["B", 0.7915, 0.5609, 0.9494], ["N", 0.0169, 0.7701, 0.9187], ["B", 0.409, 0.581, 0.9492], ["N", 0.4786, 0.523, 0.9625], ["N", 0.4872, 0.9486, 0.7253], ["O", 0.4711, 0.3341, 0.9357], ["B", 0.9106, 0.2188, 0.9044], ["O", 0.9105, 0.595, 0.8815], ["B", 0.6849, 0.2993, 0.7086], ["O", 0.8739, 0.4658, 0.754], ["N", 0.5945, 0.2547, 0.8823], ["N", 0.9035, 0.682, 0.6155], ["B", 0.8588, 0.5802, 0.7516], ["B", 0.6006, 0.2191, 0.8059], ["B", 0.5581, 0.369, 0.626], ["O", 0.6415, 0.8331, 0.9633], ["B", 0.4308, 0.22, 0.9517], ["N", 0.1584, 0.4757, 0.8146], ["B", 0.5262, 0.0688, 0.949], ["N", 0.3564, 0.6881, 0.7349], ["N", 0.6538, 0.3259, 0.6161], ["O", 0.4636, 0.955, 0.6139], ["N", 0.9299, 0.7047, 0.7678], ["B", 0.1557, 0.1033, 0.9488], ["O", 0.4598, 0.3131, 0.7605], ["O", 0.6954, 0.1254, 0.626], ["B", 0.046, 0.2166, 0.6787], ["O", 0.1147, 0.1952, 0.7535], ["B", 0.6373, 0.0486, 0.7779], ["O", 0.6707, 0.1217, 0.7538], ["B", 0.076, 0.4502, 0.6217], ["B", 0.0368, 0.769, 0.9476], ["B", 0.5068, 0.6621, 0.6825], ["O", 0.6799, 0.821, 0.6154], ["B", 0.4687, 0.2198, 0.7427], ["O", 0.1838, 0.3074, 0.6858], ["B", 0.5692, 0.0022, 0.6322], ["B", 0.8954, 0.8167, 0.7632], ["N", 0.4981, 0.9466, 0.963], ["N", 0.3376, 0.9772, 0.8452], ["B", 0.2667, 0.5656, 0.9101], ["N", 0.0057, 0.1207, 0.6537], ["O", 0.6004, 0.0968, 0.8], ["O", 0.0213, 0.3837, 0.7719], ["O", 0.1609, 0.136, 0.9223]]}, "definitions": "The barrier for holes is the channel's valence edge less the insulator's, and that for electrons is the insulator's conduction edge less the channel's. By our own rule, the glass's valence edge passes over one filled level for every 20 anions, which in oxides usually puts it 0.2 to 0.7 eV under the highest, and with nitrogen can put it further. Its conduction edge passes over up to as many empty levels that are spread over fewer than ten atoms.", "run_times": ["r²SCAN and HSE06 on the channel's crystal (4 atoms): 11 s on 16 vCPUs (Intel Xeon).", "melt, quench and vibrations of the glass with PET-MAD, 6 runs (136 atoms): 3,403 to 3,578 s each on 4 vCPUs (AMD EPYC).", "r²SCAN relaxation of the glass in the DFT code, 6 runs (136 atoms): 225 to 454 s each on 16 vCPUs (AMD EPYC).", "levels of the glass in the DFT code, once with HSE06 and twice with dielectric-dependent PBE0, 6 runs (136 atoms): 219 to 426 s each on 16 vCPUs (AMD EPYC, Intel Xeon).", "melt and quench of the insulator on the channel with PET-MAD, 10 runs (321 atoms): 818 to 4,338 s each on 16 vCPUs (AMD EPYC, Intel Xeon).", "r²SCAN relaxation of the stack in the DFT code, 10 runs (411 atoms): 404 to 1,639 s each on 16 vCPUs (AMD EPYC, Intel Xeon)."]}